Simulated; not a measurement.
{"film": "amorphous InGaZnO₄", "defect": "one added H", "method": "Plane-wave PAW DFT in VASP 6.6.1, with the potentials In_d, Ga_d_GW, Zn, O and H, at 450 eV, in a periodic amorphous cell of about 72 metal atoms, made self-consistent at the one k-point (¼, ¼, ¼). Each run begins with a rough one in PBEsol, which in a charged cell gives a BRMIX warning, as it starts from neutral atoms. Every run is a single point at a structure that r²SCAN relaxed in our DFT code, in a cell that a learned potential had quenched. A defect's structure is a minimum from a search about one site. It needn't be the lowest there, nor its charge the stable one. The cell has one defect for about 100 O, and a uniform background cancels any charge. Its O are matched to the perfect film's by the least movement, which also names any vacant site, and a distance from the defect is from the nearest of that site and its H. r²SCAN and LAK are meta-GGAs, and HSE06 is a screened hybrid. A quadrupole coupling, as NMR sees it, is C_Q = eQV_zz/h, where V_zz is the largest principal value in size of the electric field gradient at the nucleus, with the atoms at rest and no spin. η is that tensor's asymmetry, from 0 to 1, and near 1 the sign of C_Q means little. Q is 2.85783 for ²H, −25.58 for ¹⁷O, 772 for ¹¹⁵In, 107 for ⁷¹Ga and 122 for ⁶⁷Zn, in mb (Pyykkö, Mol. Phys. 116, 1328, 2018), the last good to 8%. The cores are frozen, so their polarisation is left out. The atoms described are any H, any hydroxyl's O, the nearest metal to any H on metal and, where electrons are trapped, the nearby metal or pair of metals whose spheres gain most s electrons in r²SCAN. Beside an H, those must also match the metals that hold the electrons in our DFT code. If that leaves no O or no metal, the most changed one is added, which is that within 4 Å whose 1s level the defect moves most, up or down. In, Ga and Zn count as bonded to O within 2.65, 2.35 and 2.5 Å, and to H within 2.45, 2.2 and 2.25, and H to O within 1.3. Sites with no such form, which can be most of them, give no value. Two sites that lead to one form count once, and a quantity is over those that have it in all its methods.", "film's_making": "The film is modelled by 8 cubic, periodic and stoichiometric cells of 168 atoms, with no surface and no hydrogen of their own. A learned potential cooled each from a melt, at 10 K/ps from 1,900 to 700 K, at no pressure. r²SCAN relaxed the cells to zero pressure, though a cube keeps a shear stress of about 1 GPa, and aged them: it put a vacancy (neutral, and +2) or a proton at each O, or a hydride beside each metal atom, relaxed, undid that and relaxed again, and kept any form that was over 0.04 eV lower with no O–O or metal–metal bond. A wider search can still find lower ones. A sputtered or ALD film isn't made so, and its structure may differ.", "known_errors": "Against PySCF's r²SCAN with all electrons in 11 small molecules, the gradients at In, Ga and Zn were on average 10 to 12% too small with the usual potentials, and 2 to 4% with semicore ones, which free the next s and p shells. With either they were about 4% too small at O, and 3% too large at H. In four cells of amorphous InGaZnO₄, semicore potentials raised In's by 10%, Ga's by 9% and Zn's by 4%. No value here is corrected for that. In five defects' cells with the usual potentials, a cutoff of 600 eV or four k-points moved an element's in r²SCAN by under 1% on average. No larger cell was tried, and no second code has repeated a film.", "lab_check": "Against seven measured couplings of Zn, Ga and O in crystalline oxides and hydroxides, r²SCAN's median miss was 20%, which misses our bar of 15%, LAK's 20% and HSE06's 18%. r²SCAN's were 20 to 26% too small at three Ga, 43% at the one Zn, and up to 17% too large at three O. With semicore potentials, which we tried afterwards, its median miss was 18%. We found none at In or H, or in a film.", "summary_of": "Quadrupole couplings", "density_g/cm³": 5.84, "cells": 8, "the size of ²H's C_Q at a hydroxyl's H at charge +1, in MHz": {"values": 66, "how_many_of_those_are_of_a_form_that": {"lies over another that a wider search found at its site": 13, "leaves a lasting rearrangement of the film": 21, "relaxes to another structure in HSE06": 1}, "mean": {"r²SCAN": 0.24, "LAK": 0.238, "HSE06": 0.241}, "standard_deviation": {"r²SCAN": 0.04, "LAK": 0.041, "HSE06": 0.041}, "least": {"r²SCAN": 0.117, "LAK": 0.112, "HSE06": 0.116}, "most": {"r²SCAN": 0.311, "LAK": 0.312, "HSE06": 0.313}, "mean_by_the_atom's_neighbours,_or_for_a_hydroxyl's_H_by_its_O's": {"GaZn (4 values)": {"r²SCAN": 0.251, "LAK": 0.25, "HSE06": 0.252}, "GaZn2 (7 values)": {"r²SCAN": 0.242, "LAK": 0.242, "HSE06": 0.243}, "In2 (4 values)": {"r²SCAN": 0.252, "LAK": 0.251, "HSE06": 0.253}, "In2Ga (7 values)": {"r²SCAN": 0.261, "LAK": 0.26, "HSE06": 0.262}, "In2Zn (4 values)": {"r²SCAN": 0.212, "LAK": 0.21, "HSE06": 0.213}, "In3 (3 values)": {"r²SCAN": 0.263, "LAK": 0.262, "HSE06": 0.264}, "InGa (9 values)": {"r²SCAN": 0.194, "LAK": 0.191, "HSE06": 0.194}, "InGaZn (8 values)": {"r²SCAN": 0.249, "LAK": 0.249, "HSE06": 0.251}, "InZn (4 values)": {"r²SCAN": 0.258, "LAK": 0.257, "HSE06": 0.259}, "InZn2 (12 values)": {"r²SCAN": 0.241, "LAK": 0.24, "HSE06": 0.242}}}, "the size of ²H's C_Q at a hydroxyl's H at charge −1 (with two electrons trapped on metals), in MHz": {"values": 64, "how_many_of_those_are_of_a_form_that": {"is shallow in r²SCAN, and may ionise in a larger cell": 30, "leaves a lasting rearrangement of the film": 41, "lies over another that a wider search found at its site": 15, "is of a sort that in HSE06 is almost never as stable as charge +1, except in Ga-rich films with no In": 64, "relaxes to another structure in HSE06": 4}, "mean": {"r²SCAN": 0.242, "LAK": 0.241, "HSE06": 0.243}, "standard_deviation": {"r²SCAN": 0.038, "LAK": 0.039, "HSE06": 0.039}, "mean_by_the_atom's_neighbours,_or_for_a_hydroxyl's_H_by_its_O's": {"Ga2 (5 values)": {"r²SCAN": 0.233, "LAK": 0.232, "HSE06": 0.234}, "Ga2Zn (3 values)": {"r²SCAN": 0.255, "LAK": 0.254, "HSE06": 0.258}, "GaZn (7 values)": {"r²SCAN": 0.216, "LAK": 0.214, "HSE06": 0.216}, "GaZn2 (3 values)": {"r²SCAN": 0.257, "LAK": 0.257, "HSE06": 0.259}, "In2Zn (5 values)": {"r²SCAN": 0.245, "LAK": 0.244, "HSE06": 0.247}, "InGa (11 values)": {"r²SCAN": 0.239, "LAK": 0.238, "HSE06": 0.241}, "InGaZn (5 values)": {"r²SCAN": 0.228, "LAK": 0.226, "HSE06": 0.229}, "InZn (3 values)": {"r²SCAN": 0.248, "LAK": 0.247, "HSE06": 0.25}, "InZn2 (14 values)": {"r²SCAN": 0.257, "LAK": 0.257, "HSE06": 0.259}}}, "the size of ²H's C_Q at an H on metal at charge −1, in MHz": {"values": 66, "how_many_of_those_are_of_a_form_that": {"lies over another that a wider search found at its site": 5, "is of a sort that usually isn't the lowest at this charge": 66, "leaves a lasting rearrangement of the film": 22, "relaxes to another structure in HSE06": 3}, "mean": {"r²SCAN": 0.062, "LAK": 0.064, "HSE06": 0.064}, "standard_deviation": {"r²SCAN": 0.017, "LAK": 0.017, "HSE06": 0.017}, "least": {"r²SCAN": 0.024, "LAK": 0.025, "HSE06": 0.026}, "most": {"r²SCAN": 0.105, "LAK": 0.108, "HSE06": 0.108}, "mean_by_the_atom's_neighbours,_or_for_a_hydroxyl's_H_by_its_O's": {"Ga (4 values)": {"r²SCAN": 0.073, "LAK": 0.076, "HSE06": 0.074}, "GaZn (16 values)": {"r²SCAN": 0.066, "LAK": 0.068, "HSE06": 0.068}, "In2 (10 values)": {"r²SCAN": 0.058, "LAK": 0.06, "HSE06": 0.059}, "InGa (7 values)": {"r²SCAN": 0.06, "LAK": 0.062, "HSE06": 0.062}, "InZn (13 values)": {"r²SCAN": 0.065, "LAK": 0.067, "HSE06": 0.067}, "Zn2 (10 values)": {"r²SCAN": 0.063, "LAK": 0.065, "HSE06": 0.066}}}, "the size of ¹¹⁵In's C_Q at a metal with a share of the trapped electrons at charge −1 (with two electrons trapped on metals), in MHz": {"values": 68, "how_many_of_those_are_of_a_form_that": {"is shallow in r²SCAN, and may ionise in a larger cell": 32, "leaves a lasting rearrangement of the film": 48, "lies over another that a wider search found at its site": 15, "is of a sort that in HSE06 is almost never as stable as charge +1, except in Ga-rich films with no In": 68, "relaxes to another structure in HSE06": 6}, "mean": {"r²SCAN": 269, "LAK": 277, "HSE06": 287}, "standard_deviation": {"r²SCAN": 84, "LAK": 85, "HSE06": 87}, "least": {"r²SCAN": 126, "LAK": 126, "HSE06": 131}, "most": {"r²SCAN": 476, "LAK": 488, "HSE06": 507}, "mean_by_the_atom's_neighbours,_or_for_a_hydroxyl's_H_by_its_O's": {"2 O (3 values)": {"r²SCAN": 327, "LAK": 327, "HSE06": 338}, "3 O (19 values)": {"r²SCAN": 308, "LAK": 316, "HSE06": 325}, "4 O (32 values)": {"r²SCAN": 268, "LAK": 276, "HSE06": 287}, "5 O (14 values)": {"r²SCAN": 208, "LAK": 215, "HSE06": 223}}}, "the size of ¹¹⁵In's C_Q at the most changed metal within 4 Å at charge +1, in MHz": {"values": 13, "how_many_of_those_are_of_a_form_that": {"leaves a lasting rearrangement of the film": 4, "lies over another that a wider search found at its site": 1}, "mean": {"r²SCAN": 226, "LAK": 224, "HSE06": 239}, "standard_deviation": {"r²SCAN": 73, "LAK": 72, "HSE06": 77}, "least": {"r²SCAN": 53, "LAK": 53, "HSE06": 55}, "most": {"r²SCAN": 338, "LAK": 337, "HSE06": 358}, "mean_by_the_atom's_neighbours,_or_for_a_hydroxyl's_H_by_its_O's": {"5 O (7 values)": {"r²SCAN": 248, "LAK": 246, "HSE06": 262}, "6 O (6 values)": {"r²SCAN": 200, "LAK": 199, "HSE06": 211}}}, "the size of ¹¹⁵In's C_Q at the nearest metal to an H on metal at charge −1, in MHz": {"values": 17, "how_many_of_those_are_of_a_form_that": {"lies over another that a wider search found at its site": 1, "is of a sort that usually isn't the lowest at this charge": 17, "leaves a lasting rearrangement of the film": 8}, "mean": {"r²SCAN": 229, "LAK": 227, "HSE06": 240}, "standard_deviation": {"r²SCAN": 88, "LAK": 87, "HSE06": 92}, "least": {"r²SCAN": 112, "LAK": 111, "HSE06": 118}, "most": {"r²SCAN": 420, "LAK": 415, "HSE06": 441}, "mean_by_the_atom's_neighbours,_or_for_a_hydroxyl's_H_by_its_O's": {"4 O and 1 H (9 values)": {"r²SCAN": 256, "LAK": 254, "HSE06": 267}, "5 O and 1 H (8 values)": {"r²SCAN": 199, "LAK": 197, "HSE06": 209}}}, "the size of ¹⁷O's C_Q at a hydroxyl's O at charge +1, in MHz": {"values": 66, "how_many_of_those_are_of_a_form_that": {"lies over another that a wider search found at its site": 13, "leaves a lasting rearrangement of the film": 21, "relaxes to another structure in HSE06": 1}, "mean": {"r²SCAN": 5.61, "LAK": 5.79, "HSE06": 5.66}, "standard_deviation": {"r²SCAN": 0.94, "LAK": 0.87, "HSE06": 0.96}, "least": {"r²SCAN": 3.66, "LAK": 3.58, "HSE06": 3.76}, "most": {"r²SCAN": 7.81, "LAK": 7.76, "HSE06": 8.0}, "mean_by_the_atom's_neighbours,_or_for_a_hydroxyl's_H_by_its_O's": {"GaZn (4 values)": {"r²SCAN": 6.01, "LAK": 6.15, "HSE06": 6.09}, "GaZn2 (7 values)": {"r²SCAN": 5.46, "LAK": 5.74, "HSE06": 5.52}, "In2 (4 values)": {"r²SCAN": 6.65, "LAK": 6.67, "HSE06": 6.78}, "In2Ga (7 values)": {"r²SCAN": 5.37, "LAK": 5.66, "HSE06": 5.35}, "In2Zn (4 values)": {"r²SCAN": 4.67, "LAK": 4.99, "HSE06": 4.67}, "In3 (3 values)": {"r²SCAN": 5.82, "LAK": 6.17, "HSE06": 5.74}, "InGa (9 values)": {"r²SCAN": 5.86, "LAK": 5.72, "HSE06": 6.02}, "InGaZn (8 values)": {"r²SCAN": 5.36, "LAK": 5.64, "HSE06": 5.36}, "InZn (4 values)": {"r²SCAN": 6.26, "LAK": 6.24, "HSE06": 6.4}, "InZn2 (12 values)": {"r²SCAN": 5.18, "LAK": 5.52, "HSE06": 5.18}}}, "the size of ¹⁷O's C_Q at a hydroxyl's O at charge −1 (with two electrons trapped on metals), in MHz": {"values": 64, "how_many_of_those_are_of_a_form_that": {"is shallow in r²SCAN, and may ionise in a larger cell": 30, "leaves a lasting rearrangement of the film": 41, "lies over another that a wider search found at its site": 15, "is of a sort that in HSE06 is almost never as stable as charge +1, except in Ga-rich films with no In": 64, "relaxes to another structure in HSE06": 4}, "mean": {"r²SCAN": 5.7, "LAK": 5.85, "HSE06": 5.78}, "standard_deviation": {"r²SCAN": 0.85, "LAK": 0.83, "HSE06": 0.86}, "least": {"HSE06": 4.0}, "mean_by_the_atom's_neighbours,_or_for_a_hydroxyl's_H_by_its_O's": {"Ga2 (5 values)": {"r²SCAN": 6.29, "LAK": 6.22, "HSE06": 6.41}, "Ga2Zn (3 values)": {"r²SCAN": 5.17, "LAK": 5.53, "HSE06": 5.23}, "GaZn (7 values)": {"r²SCAN": 5.48, "LAK": 5.47, "HSE06": 5.62}, "GaZn2 (3 values)": {"r²SCAN": 5.59, "LAK": 5.93, "HSE06": 5.63}, "In2Zn (5 values)": {"r²SCAN": 5.28, "LAK": 5.51, "HSE06": 5.31}, "InGa (11 values)": {"r²SCAN": 6.09, "LAK": 6.09, "HSE06": 6.24}, "InGaZn (5 values)": {"r²SCAN": 5.46, "LAK": 5.73, "HSE06": 5.51}, "InZn (3 values)": {"r²SCAN": 6.37, "LAK": 6.46, "HSE06": 6.47}, "InZn2 (14 values)": {"r²SCAN": 5.59, "LAK": 5.86, "HSE06": 5.63}}}, "the size of ¹⁷O's C_Q at the most changed O within 4 Å at charge −1, in MHz": {"values": 66, "how_many_of_those_are_of_a_form_that": {"lies over another that a wider search found at its site": 5, "is of a sort that usually isn't the lowest at this charge": 66, "leaves a lasting rearrangement of the film": 22, "relaxes to another structure in HSE06": 3}, "mean": {"r²SCAN": 3.62, "LAK": 3.4, "HSE06": 3.77}, "standard_deviation": {"r²SCAN": 1.35, "LAK": 1.26, "HSE06": 1.4}, "least": {"r²SCAN": 1.09, "LAK": 0.98, "HSE06": 1.21}, "most": {"r²SCAN": 6.1, "LAK": 5.68, "HSE06": 6.31}, "mean_by_the_atom's_neighbours,_or_for_a_hydroxyl's_H_by_its_O's": {"Ga2Zn (4 values)": {"r²SCAN": 5.12, "LAK": 4.84, "HSE06": 5.25}, "GaZn2 (4 values)": {"r²SCAN": 3.75, "LAK": 3.52, "HSE06": 3.86}, "In2Ga (8 values)": {"r²SCAN": 4.61, "LAK": 4.3, "HSE06": 4.81}, "In2GaZn (5 values)": {"r²SCAN": 3.34, "LAK": 3.16, "HSE06": 3.48}, "In3 (3 values)": {"r²SCAN": 5.18, "LAK": 4.82, "HSE06": 5.45}, "InGa2 (4 values)": {"r²SCAN": 4.98, "LAK": 4.63, "HSE06": 5.19}, "InGaZn (5 values)": {"r²SCAN": 4.39, "LAK": 4.15, "HSE06": 4.55}, "InGaZn2 (16 values)": {"r²SCAN": 2.49, "LAK": 2.36, "HSE06": 2.6}}}, "the size of ⁶⁷Zn's C_Q at a metal with a share of the trapped electrons at charge −1 (with two electrons trapped on metals), in MHz": {"values": 24, "how_many_of_those_are_of_a_form_that": {"lies over another that a wider search found at its site": 5, "is of a sort that in HSE06 is almost never as stable as charge +1, except in Ga-rich films with no In": 24, "is shallow in r²SCAN, and may ionise in a larger cell": 10, "leaves a lasting rearrangement of the film": 13, "relaxes to another structure in HSE06": 1}, "mean": {"r²SCAN": 22.6, "LAK": 23.4, "HSE06": 23.7}, "standard_deviation": {"r²SCAN": 8.5, "LAK": 8.6, "HSE06": 8.5}, "least": {"r²SCAN": 12.1, "LAK": 13.1, "HSE06": 13.1}, "most": {"r²SCAN": 47.0, "LAK": 48.3, "HSE06": 47.7}, "mean_by_the_atom's_neighbours,_or_for_a_hydroxyl's_H_by_its_O's": {"3 O (20 values)": {"r²SCAN": 22.7, "LAK": 23.5, "HSE06": 23.9}, "4 O (3 values)": {"r²SCAN": 15.9, "LAK": 16.6, "HSE06": 16.7}}}, "the size of ⁶⁷Zn's C_Q at the most changed metal within 4 Å at charge +1, in MHz": {"values": 27, "how_many_of_those_are_of_a_form_that": {"lies over another that a wider search found at its site": 8, "leaves a lasting rearrangement of the film": 9, "relaxes to another structure in HSE06": 1}, "mean": {"r²SCAN": 24.0, "LAK": 24.3, "HSE06": 24.6}, "standard_deviation": {"r²SCAN": 9.6, "LAK": 9.7, "HSE06": 9.8}, "least": {"r²SCAN": 8.6, "LAK": 8.9, "HSE06": 8.7}, "most": {"r²SCAN": 51.7, "LAK": 52.3, "HSE06": 52.6}, "mean_by_the_atom's_neighbours,_or_for_a_hydroxyl's_H_by_its_O's": {"4 O (16 values)": {"r²SCAN": 26.2, "LAK": 26.6, "HSE06": 26.9}, "5 O (9 values)": {"r²SCAN": 15.8, "LAK": 16.1, "HSE06": 16.2}}}, "the size of ⁶⁷Zn's C_Q at the nearest metal to an H on metal at charge −1, in MHz": {"values": 31, "how_many_of_those_are_of_a_form_that": {"is of a sort that usually isn't the lowest at this charge": 31, "leaves a lasting rearrangement of the film": 9, "lies over another that a wider search found at its site": 2}, "mean": {"r²SCAN": 20.0, "LAK": 20.4, "HSE06": 20.6}, "standard_deviation": {"r²SCAN": 6.7, "HSE06": 6.9}, "least": {"r²SCAN": 9.5, "LAK": 10.0, "HSE06": 9.9}, "most": {"r²SCAN": 35.2, "LAK": 35.9, "HSE06": 36.5}, "mean_by_the_atom's_neighbours,_or_for_a_hydroxyl's_H_by_its_O's": {"3 O and 1 H (19 values)": {"r²SCAN": 21.7, "LAK": 22.1, "HSE06": 22.4}, "4 O and 1 H (12 values)": {"r²SCAN": 17.3, "LAK": 17.8, "HSE06": 17.8}}}, "the size of ⁷¹Ga's C_Q at a metal with a share of the trapped electrons at charge −1 (with two electrons trapped on metals), in MHz": {"values": 18, "how_many_of_those_are_of_a_form_that": {"lies over another that a wider search found at its site": 5, "is of a sort that in HSE06 is almost never as stable as charge +1, except in Ga-rich films with no In": 18, "leaves a lasting rearrangement of the film": 9, "is shallow in r²SCAN, and may ionise in a larger cell": 5}, "mean": {"r²SCAN": 19.6, "LAK": 20.8, "HSE06": 20.6}, "standard_deviation": {"r²SCAN": 6.7, "LAK": 6.7, "HSE06": 6.9}, "least": {"LAK": 8.0}, "most": {"r²SCAN": 35.2, "LAK": 36.5, "HSE06": 36.6}}, "the size of ⁷¹Ga's C_Q at the most changed metal within 4 Å at charge +1, in MHz": {"values": 26, "how_many_of_those_are_of_a_form_that": {"leaves a lasting rearrangement of the film": 8, "lies over another that a wider search found at its site": 4}, "mean": {"r²SCAN": 17.2, "LAK": 17.3, "HSE06": 17.9}, "standard_deviation": {"r²SCAN": 5.2, "LAK": 5.2, "HSE06": 5.3}, "least": {"r²SCAN": 9.2, "LAK": 9.2, "HSE06": 9.4}, "most": {"r²SCAN": 30.4, "LAK": 30.7, "HSE06": 31.1}, "mean_by_the_atom's_neighbours,_or_for_a_hydroxyl's_H_by_its_O's": {"4 O (18 values)": {"r²SCAN": 17.3, "LAK": 17.4, "HSE06": 18.0}, "5 O (8 values)": {"r²SCAN": 17.1, "LAK": 17.2, "HSE06": 17.7}}}, "the size of ⁷¹Ga's C_Q at the nearest metal to an H on metal at charge −1, in MHz": {"values": 18, "how_many_of_those_are_of_a_form_that": {"is of a sort that usually isn't the lowest at this charge": 18, "relaxes to another structure in HSE06": 3, "leaves a lasting rearrangement of the film": 5, "lies over another that a wider search found at its site": 2}, "mean": {"r²SCAN": 19.4, "LAK": 19.4, "HSE06": 19.9}, "standard_deviation": {"r²SCAN": 9.0, "LAK": 9.1, "HSE06": 9.3}, "least": {"r²SCAN": 6.5, "LAK": 6.7, "HSE06": 6.7}, "most": {"r²SCAN": 36.7}, "mean_by_the_atom's_neighbours,_or_for_a_hydroxyl's_H_by_its_O's": {"3 O and 1 H (8 values)": {"r²SCAN": 19.6, "LAK": 19.5, "HSE06": 20.1}, "4 O and 1 H (8 values)": {"r²SCAN": 21.8, "LAK": 22.0, "HSE06": 22.4}}}}